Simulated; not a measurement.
{"formula": "Ca2YIn2", "space_group": "Pnma", "property": "plasma frequency and Fermi velocity", "method": {"name": "r²SCAN", "program": "The DFT code and BoltzTraP2 26.3.1", "known_error": "In our tests on 28 metals, its plasma frequencies missed the measured ones by 13% in the median and were mostly too high, most of all in the magnets Fe and FeSn, at 1.7 and 2.6 times the measured."}, "notes": ["BoltzTraP2 interpolated the bands from 186 irreducible k-points. The sums over the Fermi surface are at 300 K, without spin–orbit coupling. The plasma frequency is Drude's, unscreened. All electrons are taken to have one mean free path λ, which isn't calculated. Correlations that make electrons heavier are left out."], "values": {"plasma_frequency_eV": 1.97, "rms_fermi_velocity_1e5_m_per_s": 2.86, "resistivity_times_mean_free_path_1e-16_ohm_m2": 39.0, "lowest_plasma_frequency_eV": 1.5, "highest_plasma_frequency_eV": 2.26, "resistivity_times_mean_free_path_along_best_axis_1e-16_ohm_m2": 32.4, "resistivity_times_mean_free_path_along_worst_axis_1e-16_ohm_m2": 61.6}, "structure": {"cell": {"a": 6.773, "b": 5.306, "c": 16.205}, "sites": [["Ca", "4c", 0.0318, 0.25, 0.1452], ["Ca", "4c", 0.1822, 0.25, 0.7301], ["Y", "4c", 0.3493, 0.25, 0.9534], ["In", "4c", 0.0525, 0.25, 0.3477], ["In", "4c", 0.3639, 0.25, 0.5432]], "relaxed_in": "r²SCAN", "starting_structure": "a calculated one from the Alexandria database"}, "ground_state": {"method": "r²SCAN", "program": "dft", "energy_above_hull_meV_per_atom": 42, "magnetic_order": "none"}, "notes_on_the_results": {"notes": ["The plasma frequency is 2.26 eV along b, 2.09 along a and 1.50 along c, with a root mean square of 1.97. On their own k-mesh, these sums have 0.53 states per eV and atom at the Fermi level.", "The resistivity times λ is 32.4 × 10⁻¹⁶ Ω m² along a, 33.5 along b and 61.6 along c, with a harmonic mean of 39.0."]}, "run_times": {"this_property": ["r²SCAN single point with band energies, 5 runs (20 atoms, 80 k-points): from 15 s (bands at 33 k-points) to 60 s (bands at 320 k-points) on 16 vCPUs (AMD EPYC), summing to 2.9 min.", "BoltzTraP2, band interpolation and Boltzmann transport, 3 runs (20 atoms, 9 bands): from 2 s (33 irreducible k-points) to 2 s (186 irreducible k-points) on 4 vCPUs (AMD EPYC), summing to 6 s.", "Together these used 47 vCPU-minutes."]}}